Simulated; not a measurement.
{"formula": "Tl3TaSe4", "space_group": "I-43m", "property": "infrared spectrum", "method": {"name": "r²SCAN+rVV10, from the harmonic vibrations at Γ and the Born charges, with the response to a field in r²SCAN", "program": "dft", "known_error": "In our tests of r²SCAN on 200 measured infrared and Raman lines of 41 crystals, half of the frequencies were within 1.6% and nine in ten within 7%, soft ones worst, but no intensity was compared with a measurement."}, "notes": ["By symmetry, the optical modes are A1 + E, seen in Raman spectra alone; 4T2, seen in both Raman and infrared spectra; and 2T1, seen in neither.", "Only a few kinds of bond are examined in naming a mode's motion, so it may also stretch others.", "The lines are at their harmonic, transverse frequencies. Stability away from Γ wasn't calculated. Intensities are areas, averaged over directions and for a mole of the formula as it's written. A relative one has the largest as 100, and is null where symmetry forbids the line. Only the main shares of the kinetic energy are given.", "The values leave out spin–orbit coupling.", "The remaining notes are on the crystal's structure and ground state.", "The gap in r²SCAN+rVV10 is typically 20 to 30% too narrow, by our tests.", "With spin–orbit coupling a gap in r²SCAN+rVV10 is usually too narrow, so it needn't be nearer the real one than the gap without."], "caution": "Some of these results are doubtful; see the notes after them.", "values": {"infrared_active_lines": 4, "strongest_line_cm-1": 60, "its_intensity_km_per_mol": 472, "total_intensity_km_per_mol": 1028, "highest_polar_longitudinal_frequency_cm-1": 284, "lines": [{"frequency_cm-1": 29, "symmetry": "T1", "relative_intensity": null, "raman_active": false, "kinetic_energy": "Tl 79%, Se 21%"}, {"frequency_cm-1": 31, "symmetry": "T2", "relative_intensity": 0, "raman_active": true, "kinetic_energy": "Tl 86%"}, {"frequency_cm-1": 60, "symmetry": "T2", "relative_intensity": 100, "raman_active": true, "kinetic_energy": "Tl 56%, Se 24%, Ta 19%"}, {"frequency_cm-1": 86, "symmetry": "T1", "relative_intensity": null, "raman_active": false, "kinetic_energy": "Se 79%, Tl 21%", "motion": "turns TaSe₄ groups"}, {"frequency_cm-1": 98, "symmetry": "E", "relative_intensity": null, "raman_active": true, "kinetic_energy": "Se 100%", "motion": "bends TaSe₄ groups"}, {"frequency_cm-1": 105, "symmetry": "T2", "relative_intensity": 17, "raman_active": true, "kinetic_energy": "Se 84%", "motion": "bends TaSe₄ groups"}, {"frequency_cm-1": 252, "symmetry": "A1", "relative_intensity": null, "raman_active": true, "kinetic_energy": "Se 100%", "motion": "stretches Ta–Se symmetrically"}, {"frequency_cm-1": 275, "symmetry": "T2", "relative_intensity": 100, "raman_active": true, "kinetic_energy": "Se 57%, Ta 43%", "motion": "stretches Ta–Se antisymmetrically"}]}, "structure": {"cell": {"a": 7.873}, "sites": [["Tl", "6b", 0, 0.5, 0.5], ["Ta", "2a", 0, 0, 0], ["Se", "8c", 0.176, 0.176, 0.176]], "relaxed_in": "r²SCAN+rVV10", "starting_structure": "a calculated one from the Materials Project"}, "ground_state": {"method": "r²SCAN+rVV10", "program": "dft", "energy_above_hull_meV_per_atom": 0, "magnetic_order": "none"}, "notes_on_the_results": {"notes": ["The second strongest line, at 275 cm⁻¹, is 100% as strong as the strongest, so a small error could make them change places.", "The Born charges, as means over directions and each element's atoms, are 2.16 for Tl, 1.83 for Ta and −2.08 for Se. A line's dipole needn't follow from the mean Born charges, since their principal values run from 1.33 to 3.81 for Tl and from −3.10 to −1.57 for Se. A flat surface's strongest phonon polariton, at which the permittivity is −1, lies at 283 cm⁻¹, and most of its motion is that of lines of higher frequency than the one at 60 cm⁻¹."]}, "run_times": {"this_property": ["r²SCAN+rVV10 finite-difference Γ-point phonons with their ground state (8 atoms, 4×4×4 k-mesh): 21 s on 16 vCPUs (AMD EPYC).", "r²SCAN DFPT permittivity and Born charges with their ground state (8 atoms, 4×4×4 k-mesh, further k-points of its own for the field's response): 55 s on 4 vCPUs (AMD EPYC).", "Together these used 9.3 vCPU-minutes."]}}